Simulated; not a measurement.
{"formula": "Al2AsP", "space_group": "P-4m2", "property": "point defect", "of": {"defect": "P vacancy"}, "method": {"name": "r²SCAN supercell at one k-point, searched from several starting structures in PBEsol, corrected for its size, and set against HSE06's band edges", "program": "VASP 6.6.1, with our DFT code for the band edges and the permittivity, and pydefect 0.10.1 for the correction", "known_error": "Seven anion vacancies' levels were 0.6 eV from measured ones on average; formation energies were 0.5 eV off for Schottky and Frenkel pairs, nearly all in halides, and a like calculation of neutral oxygen vacancies was 0.8 eV off."}, "notes": ["Charges from +3 to −1 were calculated, in a supercell of 48 atoms whose images lie 10.4 Å apart. There, at one mean-value k-point, away from Γ, VASP relaxed 13 defect structures with PBEsol, and then, with r²SCAN, the best at each charge that the defect held. A relaxation stops, often at its first step in the second functional, once it is predicted to gain under 4 meV more in the first or 8 meV in the second, and that gain is counted. One that runs out of steps may have up to 50 meV left. The size correction (after Kumagai and Oba) uses a static permittivity of 9.8 to 9.9 by axis.", "The remaining notes are on the crystal's structure and ground state.", "The gap in r²SCAN is typically 20 to 30% too narrow, by our tests."], "caution": "Some of these results are doubtful; see the notes after them.", "structure": {"cell": {"a": 3.943, "c": 5.578}, "sites": [["Al", "2g", 0, 0.5, 0.2581], ["As", "1a", 0, 0, 0], ["P", "1c", 0.5, 0.5, 0.5]], "relaxed_in": "r²SCAN", "starting_structure": "a calculated one, made by putting other elements into a structure from the Materials Project or the Crystallography Open Database and relaxing it with the learned potential PET-OMat"}, "values": {"host_band_gap_eV": 1.92, "stable_charges": [3, 1, 0, -1], "further_charges_may_be_stable": true, "transition_levels": [{"charges": "+3/+1", "above_valence_band_eV": 0.35, "below_conduction_band_eV": 1.57}, {"charges": "+1/0", "above_valence_band_eV": 1.51, "below_conduction_band_eV": 0.41}, {"charges": "0/-1", "above_valence_band_eV": 1.61, "below_conduction_band_eV": 0.31}], "formation_energy_with_fermi_level_at_valence_band_top_eV": {"+3": 1.02, "+2": 1.41, "+1": 1.73, "0": 3.24, "-1": 4.85}, "formation_energy_with_fermi_level_in_mid_gap_eV": 2.69, "growth_for_these_energies": {"favours_the_defect": "most", "chemical_potentials_from_elements_at_0_K_eV": {"P": -1.49}, "in_equilibrium_with": ["the phases into which the crystal would decompose, in its place", "elemental Al", "solid AlP from the Materials Project"]}, "opposite_growth": {"chemical_potentials_from_elements_at_0_K_eV": {"P": -0.24}, "in_equilibrium_with": ["the phases into which the crystal would decompose, in its place", "elemental As", "solid AlAs from the Materials Project", "solid AlP from the Materials Project"], "adds_to_formation_energy_eV": 1.25}, "unpaired_electrons": {"+3": 0, "+1": 0, "0": 1, "-1": 0}, "capture_of_a_carrier": {"charge_before": 0, "captures": "hole", "zero_phonon_line_eV": 1.51, "relaxation_energy_eV": 0.56, "mean_phonon_energy_meV": 26, "huang_rhys_factor": 21.8, "classical_barrier_to_nonradiative_capture_eV": 0.41, "emission_peak_if_radiative_eV": 0.95, "emission_width_at_300_K_eV": 0.42}}, "ground_state": {"method": "r²SCAN", "program": "our DFT code", "energy_above_hull_meV_per_atom": 7, "magnetic_order": "none"}, "notes_on_the_results": {"notes": ["Aligned by the mean electrostatic potential, HSE06's valence-band top lies 0.28 eV below r²SCAN's, and its conduction-band bottom 0.05 eV above r²SCAN's, whose gap is 1.59 eV with the supercell's settings. Unless it is said below, a deep level stays put while those edges move, so its depth changes by that edge's shift.", "The level (+3/+1) takes more than one electron at once, but there the charge +2 lies 0.03 eV higher, so near that a negative U isn't shown.", "At a charge of +3, its 4 nearest Al (at first 2.39 Å away) move about 0.6 Å outwards. At a charge of +1, its 4 nearest Al (at first 2.39 Å away) move by under 0.05 Å on average. At a charge of 0, with one unpaired electron and 46% of the atoms' spin on four Al, its 4 nearest Al (at first 2.39 Å away) move about 0.2 Å inwards. At a charge of −1, its 4 nearest Al (at first 2.39 Å away) move about 0.3 Å inwards.", "These energies put the crystal 7 meV per atom above its competing phases of other formulas, which is within the functional's error, so it is taken as level with them, which narrows the chemical potentials' range or fixes them.", "At a charge of 0 the defect can capture a hole from the valence-band top, which frees 1.51 eV. The atoms then move, by 4.2 amu^½ Å in mass-weighted distance, and give 0.56 eV to phonons, so the emission peaks at 0.95 eV. Of that relaxation, 0.06 eV is the correction for the cell's size, mostly for the ions' polarisation beyond it. The motion and its forces are only those within the cell. By the forces that set off that motion, the phonons' mean energy is 26 meV, and so the Huang–Rhys factor is 22. That makes the band 0.28 eV wide at half its height in the cold, and 0.42 eV at 300 K. The two states' parabolas cross 0.41 eV up, which is the classical barrier to capture without light. Any error in HSE06's gap passes into these energies. Stiff modes rule the phonons' mean energy, so the Huang–Rhys factor is a lower bound. In our tests in GaN, this method's emission peaks were 0.15 to 0.9 eV too low.", "The charge 0 is stable by only 0.05 eV, which is within this method's error, so it may not be stable at all.", "Another form of this crystal is 3 meV per atom lower, so this one may be unstable to a distortion that this supercell can't hold."]}, "run_times": {"this_property": ["Our DFT code, r²SCAN single point (4 atoms, 96 k-points): 5 s on 4 vCPUs (AMD EPYC).", "Our DFT code, HSE06 single point (4 atoms, 108 k-points): 10 s on 16 vCPUs (AMD EPYC).", "Our DFT code, r²SCAN single point with band energies (4 atoms, 216 k-points, bands at 4 k-points): 6 s on 4 vCPUs (AMD EPYC).", "Our DFT code, r²SCAN DFPT Γ-point phonons, permittivity and Born charges with their ground state (4 atoms, 245 k-points, 700-point k-mesh for the density and further k-points of its own for the field's response): 57 s on 4 vCPUs (AMD EPYC).", "pydefect, finite-size charge corrections, 16 runs: 2 to 3 s each on 4 vCPUs (AMD EPYC), summing to 39 s.", "Its runs, timed or not, include those on the perfect crystal, and any on an element, but not those behind its hull of competing phases."]}}